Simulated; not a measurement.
{"formula": "Fe4Zn", "space_group": "I4/m", "property": "plasma frequency and Fermi velocity", "method": {"name": "r²SCAN", "program": "The DFT code and BoltzTraP2 26.3.1", "known_error": "In our tests on 28 metals, its plasma frequencies missed the measured ones by 13% in the median and were mostly too high, most of all in the magnets Fe and FeSn, at 1.7 and 2.6 times the measured."}, "notes": ["BoltzTraP2 interpolated the bands from 1311 irreducible k-points. The sums over the Fermi surface are at 300 K, without spin–orbit coupling. The plasma frequency is Drude's, unscreened. All electrons are taken to have one mean free path λ, which isn't calculated. Correlations that make electrons heavier are left out.", "These are the figures of the magnetic order that is given, and can change much with that order.", "The remaining notes are on the crystal's structure and ground state.", "r²SCAN puts the magnetic metals Cr, Fe and Co too low in energy beside many of their compounds, so one that has been made can seem unstable, most of all where that element is among its competing phases.", "r²SCAN can give a metal moments that are too large, or that the real one lacks, and can choose the wrong order."], "caution": "The crystal's structure or ground state is in some doubt; see the notes after the results.", "structure": {"cell": {"a": 6.367, "c": 2.995}, "sites": [["Fe", "8h", 0.1944, 0.399, 0], ["Zn", "2a", 0, 0, 0]], "relaxed_in": "r²SCAN", "starting_structure": "a calculated one from the Alexandria database"}, "values": {"plasma_frequency_eV": 6.27, "rms_fermi_velocity_1e5_m_per_s": 5.69, "resistivity_times_mean_free_path_1e-16_ohm_m2": 9.52, "lowest_plasma_frequency_eV": 6.24, "highest_plasma_frequency_eV": 6.29, "resistivity_times_mean_free_path_along_best_axis_1e-16_ohm_m2": 8.27, "resistivity_times_mean_free_path_along_worst_axis_1e-16_ohm_m2": 10.3, "spin_polarisation_of_current_percent": 75}, "ground_state": {"method": "r²SCAN", "program": "dft", "energy_above_hull_meV_per_atom": 31, "magnetic_order": "ferromagnetic"}, "notes_on_the_results": {"notes": ["The plasma frequency is 6.29 eV in the ab plane and 6.24 along c, with a root mean square of 6.27.", "The resistivity times λ is 10.3 × 10⁻¹⁶ Ω m² in the ab plane and 8.27 along c, with a harmonic mean of 9.52.", "The mean plasma frequency is 5.86 eV for the majority spin and 2.24 eV for the minority spin, which add in squares. In these sums the two spins have 0.15 and 0.41 states per eV and atom, with root-mean-square velocities of 10.2 and 2.38 × 10⁵ m/s. With one relaxation time, the current's spin polarisation is 75%, in favour of the majority spin.", "The remaining notes are on the crystal's structure and ground state.", "The crystal's relaxation moved far from the starting structure."]}, "run_times": {"this_property": ["r²SCAN single point with band energies, 6 runs (5 atoms, 1,536 k-points, spin-polarised): from 14 s (bands at 655 k-points) to 27 s (bands at 320 k-points) on 16 vCPUs (Intel Xeon), summing to 1.7 min.", "BoltzTraP2, band interpolation and Boltzmann transport, 3 runs (5 atoms): from 23 s (10 bands, 1,311 irreducible k-points) to 27 s (9 bands, 181 irreducible k-points) on 4 vCPUs (Intel Xeon), summing to 75 s.", "Together these used 32 vCPU-minutes."]}}